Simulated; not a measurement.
{"step": "cyclo[CH(SiH2)CHCHCHCH]* → (Cp)* + SiH2*", "abbreviations": {"Cp": "cyclopentadienyl, C5H5"}, "face": "HfSi(210)", "about": "Part of a network of reactions for the thermal atomic layer deposition of HfSi on itself. The slab was cut from the crystal at rev-vdW-DF2's lattice (a = 6.878, b = 3.778, c = 5.234 Å), and is 6.0 Å thick, with its lowest 42% of atoms held and Si outermost. In rev-vdW-DF2 it had the lowest surface energy of 39 endings of 9 low-index faces that aren't polar, each in its smallest cell, at chemical potentials midway between those of the film's equilibria with its two neighbouring solids. In rev-vdW-DF2's tests of this slab with Cl, CO and an adatom, a finer k-mesh than the energies' moved an energy of adsorption by up to 0.004 eV (0.2%), a wider cell (where the site was the same) by 0.009 eV (0.5%), and more held layers by 0.07 eV (4.1%), where the percentages are of those energies' mean size.", "method": "Plane-wave PAW DFT in our DFT code. rev-vdW-DF2 made the structures and vibrations, from starts that learned potentials proposed, and r²SCAN+rVV10, optB88-vdW and RPBE are single points on those structures. optB88-vdW is close kin to rev-vdW-DF2, so their agreement shows little, and RPBE has no dispersion, so it binds large fragments too weakly. A star marks what is adsorbed. Each fragment is alone in its cell on a clean face, where a film that grows is crowded and rough. Energies are electronic, with no zero-point energy unless they say so. The slab is Hf24Si24, with its lowest 20 atoms held, in a cell of 1.07 nm² by 22.5 Å, with a dipole correction. Its k-mesh is 2×2 shifted for structures and 3×3 for energies, which are extrapolated from a Gaussian smearing of 0.2 eV. Each energy had a search for lower electronic states. rev-vdW-DF2's also tested for a magnet, and the other methods have spin only where it found one. Wavenumbers are with the slab held still, so by the reduced mass the stretch of a bond to one of its atoms is too low, by up to about half where that atom is much the lighter. Reactants and products are each at their lowest found, and apart, from runs that aren't among those timed here. Atoms count as bonded within 1.22 times the sum of their covalent radii plus 0.1 Å, and hollows of different stacking aren't told apart.", "search": "The learned potential PET-MAD began 18 scans and 40 guesses with the bonds half made, and refined the lowest, which it also tried at 24 other places. Another learned potential climbed from 32 copies of the lowest tops. DFT tried 2 of the lowest paths, and a lower one may exist. Moves between sites and conformers are taken to be faster than the step. One calculator jumped between all these structures, which is the likely cause of any warning on its trajectory's energy.", "known_errors": ["Against 15 barriers of small molecules on Ru, Rh, Ir and NiAl, derived from measurements (three are those of functionals that match molecular beams, one of them RPBE), the mean absolute error was 0.41 eV (46% of the mean size) in rev-vdW-DF2, 0.50 (55%) in r²SCAN+rVV10, 0.35 (39%) in optB88-vdW and 0.16 (18%) in RPBE. On average rev-vdW-DF2 put the 7 from the gas 0.56 eV (77%) too low, the 5 splittings on the surface 0.29 eV (31%) too low and the 3 recombinations 0.28 eV (22%) too high. In rev-vdW-DF2, 29 differences between them of over 0.2 eV (0.87 on average) were 58% off, and 86% had the right sign. So rev-vdW-DF2 missed our pass mark (0.2 eV and 25%, with differences under 50% off and 85% right in sign). RPBE met it. Trends between faces are barely tested. No measured case had a halogen, a precursor or a large ligand, or was on Mo or a silicide.", "A random 162 steps were searched again on PET-MAD alone, about three times as hard and from another seed. In rev-vdW-DF2 its top was over 0.1 eV lower (about 14% of a typical barrier) in 24, and that much higher in 11. Only 10 of the lower ones were converged saddles that lead to the products, and those were at most 0.5 eV lower.", "As a test of the program alone, VASP made r²SCAN+rVV10 single points on the same structures for 1099 steps of smaller fragments without spin. Its barriers differed from our DFT code's by a mean 0.004 eV (0.6% of their mean size), and by at most 0.03."], "outcome": "The top is a saddle that was converged on DFT's forces, with a negative curvature along its mode. DFT relaxations from its two sides gave the structures before and after it. Those could stop at 0.05 eV/Å, so either may be a shelf and no true minimum.", "top_above_the_reactants_eV": {"rev-vdW-DF2": 0.37, "r²SCAN+rVV10": 0.4, "optB88-vdW": 0.25, "RPBE": 0.02, "range": "0.38 eV, 146% of their mean size (0.15 eV without RPBE)"}, "reaction_energy_eV": {"rev-vdW-DF2": -0.73, "r²SCAN+rVV10": -0.74, "optB88-vdW": -0.82, "RPBE": -1.02, "range": "0.29 eV, 35% of their mean size (0.09 eV without RPBE)", "signs": "agree"}, "rates": {"about": "By transition-state theory, at kT/h over the highest in free energy of the top and the two sides, with no tunnelling, diffusion or count of equivalent paths. Where two fragments meet, a constant is per site, and is to be multiplied by both coverages. The adsorbate's atoms vibrate harmonically on a rigid slab, with imaginary modes and those under 50 cm⁻¹ raised to that, which understates the entropy of what is loosely bound.", "°C": [200, 300, 400], "forward": {"rev-vdW-DF2_zero_point_change_to_the_top_eV": 0.0, "rev-vdW-DF2_prefactor_over_the_top_at_300_°C_per_s": "6.7e+13", "log10_rate_constant_per_s": {"rev-vdW-DF2": [9.8, 10.5, 11.1], "r²SCAN+rVV10": [9.5, 10.3, 10.9], "optB88-vdW": [11.0, 11.6, 12.0], "RPBE": [13.0, 13.1, 13.1], "range": [3.5, 2.8, 2.2], "range_without_RPBE": [1.5, 1.3, 1.1]}}, "backward": {"rev-vdW-DF2_zero_point_change_to_the_top_eV": -0.05, "rev-vdW-DF2_prefactor_over_the_top_at_300_°C_per_s": "9.3e+12", "log10_rate_constant_per_s": {"rev-vdW-DF2": [1.8, 3.8, 5.2], "r²SCAN+rVV10": [1.4, 3.5, 4.9], "optB88-vdW": [2.1, 4.0, 5.4], "RPBE": [1.9, 3.8, 5.1], "range": [0.7, 0.5, 0.5], "range_without_RPBE": [0.7, 0.5, 0.5]}}}, "in_rev-vdW-DF2": {"apart": {"cyclo[CH(SiH2)CHCHCHCH]*": "Si to 2 Hf and 1 Si; H to 1 Hf; C to 1 Si; C to 2 Hf; C to 1 Hf", "(Cp)*": "C to 1 Hf (×5)", "SiH2*": "Si to 2 Hf and 1 Si; H to 1 Hf"}, "along_the_path": {"before": {"eV_against_the_top_on_the_structures_mesh": -0.28, "parting_Si1–C4_Å": 2.04, "bonded": "Si to 2 Hf and 1 Si; H to 1 Hf; C to 1 Hf"}, "top": {"eV_against_the_top_on_the_structures_mesh": 0.0, "parting_Si1–C4_Å": 2.73, "bonded": "Si to 2 Hf and 1 Si; H to 1 Hf; C to 1 Hf (×2)"}, "after": {"eV_against_the_top_on_the_structures_mesh": -0.86, "parting_Si1–C4_Å": 3.43, "bonded": "Si to 2 Hf and 1 Si; H to 1 Hf; C to 1 Hf (×5)"}}, "at_the_top": {"bonds_to_the_slab_Å": {"Si1–Si(s)": [2.54], "Si1–Hf(s)": [2.61, 2.88], "H2–Hf(s)": [2.06], "C6–Hf(s)": [2.73], "C8–Hf(s)": [2.44]}, "own_bonds_Å": {"Si1–H2": 1.62, "Si1–H3": 1.5, "C4–C6": 1.43, "C6–C8": 1.43, "C8–C10": 1.44, "C4–C12": 1.42, "C10–C12": 1.4}, "bader_charge_e": -0.81, "bader_charges_e": {"Si1": 0.98, "C4": -0.12, "C6": -0.16, "C8": -0.27, "C10": -0.07, "C12": -0.05}, "work_function_eV": {"clean": 4.4, "with_it": 4.49}, "d_band_centre_of_the_bonded_atoms_when_clean_eV": 1.4, "largest_move_of_a_slab_atom_Å": 0.33, "wavenumbers_cm-1": "81i 63 84 105 126 146 184 250 283 484 568 590 592 665 676 724 744 796 818 831 870 989 991 1033 1052 1108 1206 1230 1326 1333 1399 1423 1490 2076 3077 3090 3118 3120 3137", "structure_Å": "Si1 0.00 0.00 1.49; H2 -0.78 -1.42 1.57; H3 0.69 -0.15 2.82; C4 -2.11 0.93 2.96; H5 -1.90 -0.09 3.30; C6 -3.33 1.32 2.34; H7 -4.19 0.67 2.19; C8 -3.33 2.75 2.28; H9 -4.22 3.37 2.17; C10 -2.10 3.20 2.86; H11 -1.81 4.25 2.96; C12 -1.37 2.09 3.29; H13 -0.39 2.12 3.76; Hf(s) 0.05 1.12 -0.86; Hf(s) -0.59 -2.15 -0.34; Si(s) 1.78 -0.92 -0.07; Hf(s) -2.96 2.46 -0.11"}}, "run_times": ["a search for a fragment's poses with the learned potential PET-MAD (61 atoms): 490 s on 16 vCPUs (AMD EPYC).", "a search for a step's saddles with the learned potential PET-MAD (61 atoms): 513 s on 16 vCPUs (Intel Xeon).", "rev-vdW-DF2 search for a saddle and its ends in our DFT code, with the learned potential PET-MAD choosing the steps (61 atoms): 822 s on 16 vCPUs (Intel Xeon).", "rev-vdW-DF2 relaxation of a slab in our DFT code (48 atoms): 69 s on 16 vCPUs (Intel Xeon).", "rev-vdW-DF2 single point on a slab in our DFT code, with a search for lower electronic states, 3 runs (48 to 61 atoms): 25 to 420 s each on 16 vCPUs (Intel Xeon).", "r²SCAN+rVV10 single point on a slab in our DFT code, with a search for lower electronic states, 2 runs (48 to 61 atoms): 90 to 363 s each on 16 vCPUs (AMD EPYC, Intel Xeon).", "optB88-vdW single point on a slab in our DFT code, with a search for lower electronic states, 2 runs (48 to 61 atoms): 50 to 86 s each on 16 vCPUs (AMD EPYC, Intel Xeon).", "RPBE single point on a slab in our DFT code, with a search for lower electronic states, 2 runs (48 to 61 atoms): 24 to 43 s each on 16 vCPUs (AMD EPYC, Intel Xeon).", "searches for saddles and their ends with a learned potential, and not DFT (61 atoms): 28 s on one shared H100.", "rev-vdW-DF2 force constants of an adsorbate by finite differences in our DFT code, 3 runs (61 atoms): 334 to 897 s each on 16 vCPUs (Intel Xeon)."]}